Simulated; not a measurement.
{"formula": "Mg5Rh6Ga", "space_group": "Immm", "property": "electric field gradients and quadrupole couplings", "method": {"name": "r²SCAN", "program": "dft", "known_error": "In our tests on 74 crystals, 83 quadrupole couplings of various elements lay typically 10% from the measured ones, and within 25% four times in five, though small ones can be far off."}, "notes": ["The gradients are for atoms at rest. Vzz is the tensor's principal value of largest size. A coupling is the size of eQVzz/h, for the isotope's tabulated quadrupole moment Q (Stone, IAEA, INDC(NDS)-0833, 2021). A site's number counts its element's sites in the structure's order."], "caution": "Some of these results are doubtful; see the notes after them.", "values": {"sites": {"Mg1": {"Vzz_1e21_V_per_m2": -0.25, "asymmetry": 0.81, "isotope": "25Mg", "quadrupole_coupling_size_MHz": 1.23, "highest_NQR_line_MHz": 0.335}, "Mg2": {"Vzz_1e21_V_per_m2": 0.12, "asymmetry": 0.51, "isotope": "25Mg", "quadrupole_coupling_size_MHz": 0.576, "highest_NQR_line_MHz": 0.165}, "Mg3": {"Vzz_1e21_V_per_m2": -0.04}, "Rh1": {"Vzz_1e21_V_per_m2": 0.56, "asymmetry": 0.45}, "Rh2": {"Vzz_1e21_V_per_m2": null}, "Ga": {"Vzz_1e21_V_per_m2": 0.52, "asymmetry": 0.54, "Vzz_axis": "along a", "isotope": "69Ga", "quadrupole_coupling_size_MHz": 2.15, "highest_NQR_line_MHz": 1.13}}}, "structure": {"cell": {"a": 4.34, "b": 6.151, "c": 13.014}, "sites": [["Mg", "2a", 0, 0, 0], ["Mg", "4i", 0, 0, 0.3287], ["Mg", "4j", 0.5, 0, 0.1652], ["Rh", "4h", 0, 0.2371, 0.5], ["Rh", "8l", 0, 0.2565, 0.1625], ["Ga", "2d", 0.5, 0, 0.5]], "relaxed_in": "r²SCAN", "starting_structure": "a calculated one from the Alexandria database"}, "ground_state": {"method": "r²SCAN", "program": "dft", "energy_above_hull_meV_per_atom": 0, "magnetic_order": "none"}, "notes_on_the_results": {"notes": ["In 10²¹ V/m², Vzz comes out as −0.27 (asymmetry 0.35) at Rh2. That isn't given as a value, since it changes much with the k-points.", "At Ga, a coarser mesh of k-points changes the gradient by 16%.", "By Löwdin's projections, Ga's p orbital along the axis of Vzz holds 0.83 electrons, and the two across it 0.85 each on average. These counts move charge from anions to cations, so they compare only between sites with like neighbours, and to about 0.03 electron. In our tests an imbalance of under 0.2 electron followed the gradient poorly.", "At Mg1, Mg2, Mg3 and Rh1, a coarser mesh of k-points may change the gradient by up to a quarter, or by 0.04 × 10²¹ V/m² where it is small.", "At Mg3 the asymmetry comes out as 0.47, and 25Mg's coupling and highest NQR line as 0.185 and 0.053 MHz. Only Vzz is given as a value, and it shows only that the gradient is near zero, since in a metal so small a one may be mostly the k-mesh's noise.", "Where the asymmetry is near 1, Vzz's sign and axis say little."]}, "run_times": {"this_property": ["r²SCAN single point with electric field gradients, 2 runs (12 atoms): 7 s (540 k-points) and 14 s (1,125 k-points) on 16 vCPUs (AMD EPYC).", "r²SCAN single point (12 atoms, 540 k-points): 13 s on 16 vCPUs (AMD EPYC).", "Together these used 9.1 vCPU-minutes."]}}